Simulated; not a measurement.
{"formula": "CeSc3Ru3", "space_group": "R3m", "property": "Mössbauer parameters", "of": {"nucleus": "99Ru"}, "method": {"name": "r²SCAN", "program": "dft", "known_error": "In our tests its isomer shifts missed 11 measured ones by 0.06 mm/s on average, of a range of 1.9."}, "notes": ["The parameters are for atoms at rest. Velocities are for the γ ray of 89.4 keV. The coupling is eQVzz, for the excited level's tabulated quadrupole moment Q of +231 mb (Stone, IAEA, INDC(NDS)-0833, 2021).", "The isomer shift is against Ru metal, from the density at the nucleus by a straight line that is fitted to the measured shifts of 11 sites. Four of those are complex ions, which we calculated in salts of our own choice. We haven't compared this nucleus's calculated couplings with measured ones.", "Spin–orbit coupling is left out, which can move the gradients at and beside Ce. In our tests it moved some heavy elements' by next to nothing, and Bi's in Bi₂Se₃ by over half.", "The remaining notes are on the crystal's structure and ground state.", "r²SCAN leaves the 4f electron of trivalent Ce at the Fermi level, which can make an insulator a metal. A partly filled 4f shell has several states in r²SCAN, and a calculation can end in one that is up to 0.1 eV per atom above the lowest."], "values": {"sites": {"Ru": {"isomer_shift_mm_per_s": -0.04, "quadrupole_coupling_mm_per_s": 1.16, "Vzz_1e21_V_per_m2": 15.0, "asymmetry": 0.17, "Vzz_axis": "at 15° to its shortest bond (to Ce)"}}}, "structure": {"cell": {"a": 9.025, "c": 5.651}, "sites": [["Ce", "3a", 0, 0, 0], ["Sc", "9b", 0.1374, 0.8626, 0.4637], ["Ru", "9b", 0.1599, 0.8401, 0.9467]], "relaxed_in": "r²SCAN", "starting_structure": "a calculated one from the Alexandria database"}, "ground_state": {"method": "r²SCAN", "program": "dft", "energy_above_hull_meV_per_atom": 4, "magnetic_order": "none"}, "notes_on_the_results": {"notes": ["By Löwdin's projections, Ru's d orbitals hold 7.51 electrons, and dxy + dx²−y² − (dxz + dyz)/2 − dz² is +0.02, with z along the axis of Vzz. These counts move charge from anions to cations, so they compare only between sites with like neighbours, and to about 0.03 electron. A positive imbalance makes Vzz more positive, but uneven p orbitals, which aren't counted, often outweigh it."]}, "run_times": {"this_property": ["r²SCAN single point with electric field gradients (7 atoms, 15×15×15 k-mesh): 69 s on 16 vCPUs (Intel Xeon).", "r²SCAN single point with electric field gradients (7 atoms, 1,372 k-points): 2.2 min on 4 vCPUs (Intel Xeon).", "r²SCAN single point (7 atoms, 9×9×9 k-mesh): 88 s on 4 vCPUs (Intel Xeon).", "Together these used 33 vCPU-minutes."]}}